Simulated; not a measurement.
{"formula": "Cs2UI5Br", "space_group": "Cm", "property": "band gap", "method": {"name": "HSE06, without phonons or spin–orbit coupling", "program": "dft", "known_error": "We have no test on such magnets, and in our tests on four magnetic dioxides of actinides HSE06 missed the measured gap by 0.3 eV on average."}, "notes": ["Whether the gap is direct is judged in the zone of the magnetic cell, which is twice as large as the crystal's primitive cell and folds its bands.", "Spin–orbit coupling, which is left out, splits a partly filled f shell, and may change this gap markedly.", "The remaining notes are on the crystal's structure and ground state.", "The ground state's moments on uranium are the spins alone, without the orbital moments that spin–orbit coupling brings. The real moments on uranium, and their order, may be quite different, or they may vanish.", "An order of f orbitals can distort a crystal far more here than it really does.", "r²SCAN+U can choose the wrong magnetic order, or give one to a crystal that really has none."], "caution": "Some of these results are doubtful; see the notes after them.", "structure": {"cell": {"a": 14.432, "b": 8.511, "c": 8.709, "beta": 126.74}, "sites": [["Cs", "2a", 0, 0, 0], ["Cs", "2a", 0.4969, 0, 0.4683], ["U", "2a", 0.2453, 0, 0.7228], ["I", "2a", 0.5033, 0, 0.0196], ["I", "4b", 0.2285, 0.2487, 0.9547], ["I", "4b", 0.2699, 0.2502, 0.5012], ["Br", "2a", 0.0089, 0, 0.4457]], "relaxed_in": "r²SCAN+U (U = 1 eV on uranium)", "starting_structure": "a calculated one from the Alexandria database"}, "values": {"band_gap_eV": 2.71, "gap_type": "direct", "least_direct_gap_eV": 2.71, "band_gap_with_spin_orbit_eV": null, "sizes_of_the_largest_moments_within_atomic_spheres_μB": {"U": 1.95}}, "ground_state": {"method": "r²SCAN+U", "program": "dft", "energy_above_hull_meV_per_atom": 1, "band_gap_eV": 1.59, "band_gap_with_spin_orbit_eV": 1.25, "magnetic_order": "antiferromagnetic", "kind_of_order_is_decided_in_this_method": false}, "notes_on_the_results": {"notes": ["HSE06's state is the lower of two that were found with the d or f orbitals filled differently, by 5 meV per atom.", "HSE06 with spin–orbit coupling isn't set up here for magnets. The change that the coupling makes in r²SCAN+U would leave a gap of 2.37 eV, but what it does to this partly filled shell there needn't hold in HSE06.", "The remaining notes are on the crystal's structure and ground state.", "The crystal's relaxation began in space group I4mm with 9 atoms in the primitive cell, and didn't keep that symmetry.", "The magnetic order is undecided, since the lowest states are too close to rank with confidence. The spins lie 8.4 Å or more apart and hardly couple, so they would be paramagnetic at all but the lowest temperatures.", "The gap depends on the order: in r²SCAN+U and on the same k-points, another state, with a net moment of 2.0 μB per formula unit, has a gap that is 0.14 eV narrower."]}, "run_times": {"this_property": ["HSE06 single point with band energies, 2 runs (18 atoms, 8 k-points, bands at 5 k-points, spin-polarised): 13 to 75 min each on 32 vCPUs (Intel Xeon).", "PBEsol+U single point, 2 runs (18 atoms, 4 k-points, spin-polarised): 38 to 79 s each on 4 vCPUs (Intel Xeon).", "PBEsol+U search for the lowest filling of the orbitals (18 atoms, 4 k-points, spin-polarised, light settings): 14 min on 4 vCPUs (Intel Xeon).", "Together these used 48 vCPU-hours."]}}